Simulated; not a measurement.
{"material": "amorphous SiO₂/largely crystalline HfO₂ with an oxide layer of 75% Pb and 25% Th", "family": "dipole layers between amorphous silica and largely crystalline hafnia", "design": {"dopant": "Pb", "codopant": "Th", "share": 25}, "added_cations_1e14_per_cm2": {"Pb": 5.44, "Th": 1.81}, "method": "Learned potentials made this structure. NEP89 quenched the two films, and PET-MAD relaxed them, and then, with every mass set to 25 u, melted the middle of the stack at 5000 K, held it at 3200 K for 4.5 ps, cooled it to 1400 K in 9 ps and then to 100 K, and relaxed it. r²SCAN at 500 eV (PAW, Γ point, dipole correction) then relaxed it for up to 12 steps, towards 0.12 eV/Å. Atoms tagged 0 stayed where the potentials put them, and those tagged 2 moved as one body. The undoped stacks' and crystalline oxides' values were calculated beforehand in the DFT code, with the same PAW files. A threshold shift is the vacuum step of a blank, which is the same stack with a layer of HfO₂, less this stack's.", "check_against_measurements": "This method missed its check: for six elements, differences between mean shifts were 0.32 V off, where 0.25 was allowed and predicting no change gives 0.44. That supports a large change's direction, and not its size. The other quantities are unchecked. No measured shift was compared for Pb. No measured shift was compared for Th.", "limits": "There is no silicon channel, gate metal or fixed charge, and the layer was put at the interface by hand. The potentials have no explicit long-range electrostatics. PET-MAD's energies favour large dipoles more than r²SCAN's do, so it probably exaggerates differences between layers. The slab's free faces can set its gap. The melt's height is fixed by an assumed volume for each oxide, which the added thickness mostly repeats.", "note": "This is one small glass. Its step scatters from glass to glass by 0.6 to 1.2 V, depending on the layer, so only the mean of many is a prediction. A state's shares are as the DFT code divides it among the atoms, and another division would give other shares.", "zero_of_the_shifts": "The blank only adds HfO₂ to HfO₂, which should shift nothing, yet its vacuum step lies 0.26 ± 0.05 V from that of the stack with no layer, for an unknown cause. So the zero of these shifts is unsure by about that much, and those from the blank were mostly more negative than the measured ones.", "threshold_shift_of_all_cells_V": {"mean": -0.705, "standard_error": 0.078, "cells": 128, "mean_from_the_stack_with_no_layer": -0.44}, "r2SCAN": {"vacuum_step_hafnia_less_silica_eV": -1.088, "slab_gap_eV": 2.486, "highest_filled_state_shares": {"O": 0.75, "Si": 0.03, "Hf": 0.01, "Th": 0.0, "Pb": 0.21}, "lowest_empty_state_shares": {"O": 0.29, "Si": 0.01, "Hf": 0.01, "Th": 0.0, "Pb": 0.68}, "threshold_shift_V": 0.321, "largest_force_left_eV_per_angstrom": 0.087, "dopants": {"Pb": {"effective_coordination_number": 3.62, "oxygen_bond_angstrom": 2.351, "share_of_its_oxygens_on_Si": 0.53, "share_of_its_oxygens_on_Hf": 0.37}, "Th": {"effective_coordination_number": 6.95, "oxygen_bond_angstrom": 2.398, "share_of_its_oxygens_on_Si": 0.14, "share_of_its_oxygens_on_Hf": 0.71}}, "Si_O_Si_bridges": 44, "oxygens_on_one_Si": 8, "O_O_bonds": 0}, "structure_from_the_learned_potentials": {"cell_angstrom": [10.5, 10.5, 30.0], "elements": "O Si Si O O Si Si O O Si O O O O O O Si Si O O O O O Si O O O O O Si O O Si Si Si O O O O O Si O Si O O Si O Si O O O O O O Si Si Si O Si O Si O O O O O Si Si Si O O O O O Hf O O O O O Hf O Hf O Hf O O O O Hf O O O O O Hf O Hf Hf O Hf O O Hf Hf O O O O Hf O O Hf O O Hf Hf O Hf Hf O Hf Hf O O O Hf O O O O Hf O Hf O O Hf Hf O O O O O O O O Th O O Pb O O O Pb O Pb Pb O Th O Pb Pb", "tags": "100010010110110111110011000011111010011100101100100110011100101100100111222212212121221211222221122221211212112212211212111111212112211222111111111111111111111111", "positions_angstrom": [[1.051, 3.67, 10.81], [0.858, 0.258, 6.722], [0.683, 7.931, 6.374], [0.767, 7.976, 8.004], [4.811, 1.951, 11.937], [5.648, 7.048, 6.629], [1.409, 3.101, 6.787], [4.569, 5.692, 12.576], [6.904, 7.275, 5.576], [3.507, 0.994, 11.595], [2.122, 6.254, 10.619], [8.52, 2.298, 8.25], [4.165, 10.079, 11.122], [6.475, 10.422, 12.193], [2.857, 6.079, 8.094], [2.593, 1.015, 12.91], [3.496, 6.414, 13.62], [6.391, 1.534, 11.939], [8.487, 7.725, 11.275], [2.03, 8.78, 10.215], [10.346, 3.455, 6.529], [1.143, 9.414, 5.84], [7.127, 2.445, 13.033], [9.684, 8.807, 11.47], [4.306, 6.373, 5.973], [8.108, 4.556, 7.028], [7.948, 8.412, 7.661], [8.141, 2.042, 5.776], [9.312, 9.758, 12.709], [7.843, 2.728, 9.652], [9.55, 5.311, 11.667], [4.387, 7.054, 14.815], [5.472, 6.428, 11.472], [8.178, 8.204, 6.04], [5.663, 9.449, 11.155], [1.36, 10.481, 8.245], [1.685, 6.778, 5.846], [2.718, 1.636, 10.344], [6.328, 9.394, 9.672], [2.846, 7.657, 12.722], [8.206, 0.493, 6.33], [6.148, 6.028, 7.777], [10.145, 3.773, 11.585], [6.993, 0.261, 7.425], [7.083, 7.998, 15.085], [1.904, 7.652, 11.399], [1.627, 2.932, 8.374], [8.802, 3.104, 6.853], [10.063, 9.446, 10.013], [5.395, 8.51, 7.358], [6.852, 3.969, 9.279], [9.041, 3.027, 10.678], [4.694, 6.395, 10.046], [9.749, 0.4, 6.844], [2.838, 5.842, 6.5], [2.193, 3.071, 9.855], [8.383, 6.157, 10.91], [6.919, 5.714, 11.443], [6.639, 9.308, 8.093], [1.596, 1.596, 6.154], [7.006, 2.999, 14.591], [2.412, 4.269, 6.214], [5.655, 7.998, 11.843], [6.931, 1.658, 10.418], [9.667, 7.594, 5.851], [8.064, 9.692, 5.335], [3.282, 5.726, 9.614], [0.899, 9.18, 9.095], [7.376, 5.182, 8.345], [8.434, 5.983, 9.291], [8.671, 2.802, 18.762], [3.416, 4.13, 9.821], [4.527, 6.568, 22.854], [4.197, 8.317, 24.664], [3.048, 10.068, 24.238], [7.006, 4.818, 24.618], [0.713, 4.696, 16.77], [9.45, 8.321, 24.662], [7.048, 10.071, 22.659], [8.734, 10.113, 18.965], [0.384, 1.318, 23.132], [5.984, 10.277, 19.014], [5.641, 4.817, 23.14], [0.7, 10.103, 19.074], [3.051, 3.067, 24.236], [1.753, 4.823, 24.614], [3.623, 6.598, 19.078], [7.054, 6.562, 22.657], [5.209, 8.148, 17.202], [7.317, 10.084, 20.538], [4.524, 3.068, 22.845], [4.523, 10.071, 22.854], [9.775, 6.571, 22.849], [1.752, 1.318, 24.604], [9.449, 4.823, 24.665], [2.096, 10.062, 20.544], [5.908, 8.255, 20.755], [8.304, 6.568, 24.242], [5.639, 1.32, 23.143], [9.447, 1.314, 24.66], [8.302, 3.069, 24.247], [3.167, 1.333, 20.87], [1.799, 3.072, 22.652], [1.973, 3.105, 20.543], [4.63, 4.771, 19.209], [7.054, 3.068, 22.66], [0.862, 2.844, 18.771], [9.775, 3.072, 22.856], [5.959, 2.915, 18.953], [4.627, 1.3, 19.484], [9.769, 10.068, 22.844], [7.008, 8.318, 24.61], [9.912, 8.419, 19.492], [1.799, 10.065, 22.651], [1.803, 6.568, 22.652], [7.315, 3.092, 20.513], [7.294, 6.566, 20.451], [4.193, 1.322, 24.664], [4.622, 8.43, 19.113], [3.051, 6.567, 24.24], [3.182, 4.752, 20.662], [2.329, 3.612, 17.145], [2.088, 6.575, 20.498], [2.263, 2.436, 15.63], [0.686, 4.773, 20.883], [3.381, 2.922, 18.874], [0.39, 4.822, 23.137], [3.488, 10.15, 18.934], [1.756, 8.32, 24.609], [6.5, 4.538, 14.664], [0.67, 8.359, 21.059], [8.302, 10.067, 24.24], [7.005, 1.322, 24.619], [9.937, 1.273, 19.418], [8.315, 5.384, 16.767], [4.195, 4.814, 24.659], [0.388, 8.322, 23.134], [5.637, 8.319, 23.14], [8.632, 6.958, 18.911], [8.44, 1.339, 20.824], [3.157, 8.367, 20.713], [0.636, 1.388, 21.015], [4.107, 4.666, 17.12], [5.95, 2.069, 15.415], [5.89, 4.761, 20.964], [10.369, 3.168, 13.06], [6.196, 6.132, 16.339], [5.904, 1.334, 21.052], [0.416, 7.857, 11.99], [9.108, 8.407, 14.533], [0.742, 6.835, 19.0], [2.53, 5.247, 14.119], [6.164, 6.09, 18.764], [9.707, 4.782, 14.982], [8.47, 2.825, 15.333], [3.828, 3.317, 14.091], [5.08, 9.145, 15.195], [8.383, 4.818, 20.487], [9.78, 4.967, 18.582], [8.438, 8.379, 20.909], [7.343, 1.563, 17.134], [0.688, 1.322, 14.038]]}, "structure_after_r2SCAN": {"cell_angstrom": [10.5, 10.5, 30.0], "elements": "O Si Si O O Si Si O O Si O O O O O O Si Si O O O O O Si O O O O O Si O O Si Si Si O O O O O Si O Si O O Si O Si O O O O O O Si Si Si O Si O Si O O O O O Si Si Si O O O O O Hf O O O O O Hf O Hf O Hf O O O O Hf O O O O O Hf O Hf Hf O Hf O O Hf Hf O O O O Hf O O Hf O O Hf Hf O Hf Hf O Hf Hf O O O Hf O O O O Hf O Hf O O Hf Hf O O O O O O O O Th O O Pb O O O Pb O Pb Pb O Th O Pb Pb", "tags": "100010010110110111110011000011111010011100101100100110011100101100100111222212212121221211222221122221211212112212211212111111212112211222111111111111111111111111", "positions_angstrom": [[1.047, 3.666, 10.801], [0.858, 0.258, 6.722], [0.683, 7.931, 6.374], [0.767, 7.976, 8.004], [4.789, 1.961, 11.926], [5.648, 7.048, 6.629], [1.409, 3.101, 6.787], [4.521, 5.75, 12.535], [6.904, 7.275, 5.576], [3.494, 0.989, 11.591], [2.121, 6.262, 10.617], [8.52, 2.298, 8.25], [4.177, 10.089, 11.118], [6.482, 10.467, 12.185], [2.857, 6.079, 8.094], [2.568, 0.987, 12.893], [3.498, 6.538, 13.586], [6.372, 1.576, 11.901], [8.478, 7.736, 11.238], [2.043, 8.79, 10.191], [10.346, 3.455, 6.529], [1.143, 9.414, 5.84], [7.108, 2.563, 12.929], [9.672, 8.809, 11.46], [4.306, 6.373, 5.973], [8.108, 4.556, 7.028], [7.948, 8.412, 7.661], [8.141, 2.042, 5.776], [9.306, 9.777, 12.682], [7.843, 2.728, 9.65], [9.541, 5.309, 11.623], [4.434, 7.259, 14.687], [5.468, 6.463, 11.45], [8.178, 8.204, 6.04], [5.679, 9.478, 11.151], [1.36, 10.481, 8.245], [1.685, 6.778, 5.846], [2.718, 1.638, 10.335], [6.341, 9.404, 9.67], [2.841, 7.744, 12.671], [8.206, 0.493, 6.33], [6.148, 6.028, 7.777], [10.14, 3.775, 11.571], [6.993, 0.261, 7.425], [7.085, 8.247, 14.99], [1.89, 7.673, 11.369], [1.627, 2.932, 8.374], [8.802, 3.104, 6.853], [10.069, 9.459, 10.01], [5.395, 8.51, 7.358], [6.852, 3.969, 9.279], [9.04, 2.997, 10.684], [4.693, 6.424, 10.022], [9.749, 0.4, 6.844], [2.838, 5.842, 6.5], [2.196, 3.073, 9.852], [8.374, 6.171, 10.89], [6.905, 5.732, 11.422], [6.639, 9.308, 8.093], [1.596, 1.596, 6.154], [6.925, 3.164, 14.466], [2.412, 4.269, 6.214], [5.672, 8.025, 11.832], [6.901, 1.659, 10.374], [9.667, 7.594, 5.851], [8.064, 9.692, 5.335], [3.282, 5.736, 9.615], [0.899, 9.18, 9.095], [7.376, 5.182, 8.345], [8.433, 5.989, 9.274], [8.488, 3.106, 18.562], [3.415, 4.14, 9.829], [4.333, 6.87, 22.62], [4.003, 8.62, 24.431], [2.854, 10.37, 24.005], [6.811, 5.12, 24.385], [0.567, 4.962, 16.556], [9.256, 8.623, 24.428], [6.854, 10.373, 22.426], [8.541, 10.41, 18.746], [0.19, 1.62, 22.899], [5.798, 10.591, 18.793], [5.447, 5.119, 22.907], [0.511, 10.408, 18.83], [2.857, 3.37, 24.003], [1.559, 5.125, 24.381], [3.446, 6.906, 18.85], [6.86, 6.864, 22.424], [5.098, 8.46, 17.01], [7.131, 10.379, 20.317], [4.33, 3.37, 22.612], [4.328, 10.373, 22.621], [9.581, 6.874, 22.616], [1.558, 1.62, 24.371], [9.255, 5.125, 24.432], [1.905, 10.367, 20.308], [5.731, 8.553, 20.511], [8.11, 6.87, 24.008], [5.445, 1.622, 22.91], [9.253, 1.616, 24.427], [8.108, 3.371, 24.014], [2.98, 1.634, 20.653], [1.605, 3.374, 22.419], [1.786, 3.411, 20.324], [4.44, 5.078, 18.997], [6.86, 3.371, 22.427], [0.685, 3.141, 18.546], [9.581, 3.374, 22.623], [5.784, 3.195, 18.718], [4.428, 1.608, 19.271], [9.574, 10.37, 22.61], [6.814, 8.62, 24.377], [9.719, 8.714, 19.271], [1.605, 10.367, 22.418], [1.609, 6.87, 22.419], [7.13, 3.386, 20.287], [7.119, 6.86, 20.235], [3.999, 1.625, 24.431], [4.441, 8.748, 18.881], [2.857, 6.869, 24.006], [2.989, 5.066, 20.44], [2.189, 3.903, 16.923], [1.91, 6.89, 20.267], [2.174, 2.614, 15.505], [0.494, 5.073, 20.638], [3.199, 3.237, 18.677], [0.196, 5.124, 22.904], [3.294, 10.459, 18.704], [1.561, 8.622, 24.376], [6.381, 4.688, 14.533], [0.488, 8.668, 20.823], [8.108, 10.37, 24.007], [6.811, 1.624, 24.386], [9.754, 1.579, 19.201], [8.246, 5.658, 16.549], [4.001, 5.116, 24.426], [0.194, 8.624, 22.9], [5.443, 8.621, 22.907], [8.451, 7.244, 18.697], [8.261, 1.63, 20.604], [2.977, 8.677, 20.485], [0.448, 1.687, 20.784], [3.976, 4.928, 16.918], [5.824, 2.219, 15.221], [5.699, 5.053, 20.737], [10.378, 3.221, 13.063], [6.126, 6.381, 16.182], [5.718, 1.64, 20.82], [0.401, 7.849, 11.957], [9.134, 8.665, 14.617], [0.566, 7.14, 18.768], [2.552, 5.404, 14.181], [5.998, 6.357, 18.547], [9.587, 4.983, 14.791], [8.356, 3.008, 15.25], [3.825, 3.447, 13.971], [5.085, 9.398, 14.982], [8.2, 5.116, 20.276], [9.621, 5.253, 18.389], [8.263, 8.68, 20.695], [7.167, 1.741, 17.008], [0.725, 1.398, 14.073]]}, "run_times": ["melt and quench of 2 cells with the learned potential PET-MAD, 64 runs (162 atoms): 2,107 to 6,017 s each on 4 vCPUs (AMD EPYC, Intel Xeon).", "r²SCAN relaxation, 128 runs (162 atoms): 150 to 1,161 s each on 16 vCPUs (AMD EPYC, Intel Xeon).", "HSE06 single point, 4 runs (162 atoms): 513 to 1,019 s each on 16 vCPUs (AMD EPYC, Intel Xeon)."]}